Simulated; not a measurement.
{"formula": "RbYO2", "space_group": "R-3m", "property": "point defect", "of": {"defect": "C on O's site"}, "method": {"name": "r²SCAN supercell at one k-point, searched from several starting structures in PBEsol, relaxed in VASP, given its energies by single points in our DFT code, corrected for its size, and set against HSE06's band edges", "program": "VASP 6.6.1 for the supercells' structures, with our DFT code for their energies, our DFT code for the band edges and the permittivity, our DFT code for the search for higher spins, and pydefect 0.10.1 for the correction", "known_error": "Twenty-four acceptors' levels were 0.26 eV from measured ones on average, and mostly too deep; formation energies were 0.5 eV off for Schottky and Frenkel pairs, nearly all in halides, and a like calculation of neutral oxygen vacancies was 0.8 eV off. All those tests but the oxygen vacancies' had VASP's energies for the supercells, and not our DFT code's. For those energies the cells weren't relaxed again in our DFT code, which would usually change the energies only slightly. A capture's relaxation and emission peak are more sensitive to that."}, "notes": ["Charges from +4 to −2 were calculated, in a supercell of 48 atoms whose images lie 9.7 Å apart. There, at one mean-value k-point, away from Γ, VASP relaxed 26 defect structures with PBEsol, and then, with r²SCAN, the best at each charge that the defect held. A relaxation stops, often at its first step in the second functional, once it is predicted to gain under 4 meV more in the first or 8 meV in the second, and that gain is counted. One that runs out of steps may have up to 50 meV left. The size correction (after Kumagai and Oba) uses a static permittivity of 9.9 to 16.1 by axis.", "The remaining notes are on the crystal's structure and ground state.", "The gap in r²SCAN is typically 20 to 30% too narrow, by our tests."], "caution": "Some of these results are doubtful; see the notes after them.", "structure": {"cell": {"a": 3.482, "c": 19.517}, "sites": [["Rb", "3a", 0, 0, 0], ["Y", "3b", 0, 0, 0.5], ["O", "6c", 0, 0, 0.2253]], "relaxed_in": "r²SCAN", "starting_structure": "a calculated one from the Materials Project"}, "values": {"host_band_gap_eV": 5.16, "stable_charges": [4, 0, -1, -2], "further_charges_may_be_stable": true, "transition_levels": [{"charges": "+4/0", "above_valence_band_eV": 2.27, "below_conduction_band_eV": 2.89}, {"charges": "0/-1", "above_valence_band_eV": 3.48, "below_conduction_band_eV": 1.69}, {"charges": "-1/-2", "above_valence_band_eV": 4.17, "below_conduction_band_eV": 0.99}], "formation_energy_with_fermi_level_at_valence_band_top_eV": {"+4": -4.32, "+3": -1.12, "+2": null, "+1": 2.67, "0": 4.75, "-1": 8.23, "-2": 12.4}, "formation_energy_with_fermi_level_in_mid_gap_eV": 4.75, "growth_for_these_energies": {"favours_the_defect": "most", "chemical_potentials_from_elements_at_0_K_eV": {"C": -0.07, "O": -4.28}, "in_equilibrium_with": ["elemental Rb", "solid Y₂O₃ from the Materials Project", "solid RbC₈ from the Materials Project"]}, "unpaired_electrons": {"+4": 0, "0": 2, "-1": 1, "-2": 0}}, "ground_state": {"method": "r²SCAN", "program": "our DFT code", "energy_above_hull_meV_per_atom": 0, "magnetic_order": "none"}, "notes_on_the_results": {"notes": ["Aligned by the mean electrostatic potential, HSE06's valence-band top lies 0.74 eV below r²SCAN's, and its conduction-band bottom 0.28 eV above r²SCAN's, whose gap is 4.14 eV with the supercell's settings. Unless it is said below, a deep level stays put while those edges move, so its depth changes by that edge's shift.", "The formation energies and levels are from single points in our DFT code with r²SCAN, at the same k-point, on the structures that VASP relaxed: the perfect cell's and the defect's at charges of +4, +3, +2, +1, 0, −1 and −2, and also as the trapped hole distorts it. The elements' energies are our DFT code's too, as the chemical potentials are. The structures, the spins, the orbitals that decide which states count and the relaxation that follows a capture are VASP's. So are r²SCAN's own gap and band edges above.", "The level (+4/0) takes more than one electron at once, but a charge between may be stable, so a negative U isn't shown.", "At a charge of −2, it has 3 Y at 2.29 Å and 3 Rb at 2.91 Å, where O had 3 Y at 2.31 Å and 3 Rb at 2.91 Å. At a charge of −1, with one unpaired electron and 77% of the atoms' spin on one C and one Y, it has 3 Y at 2.30 to 2.41 Å and 3 Rb at 2.85 to 2.92 Å, where O had 3 Y at 2.31 Å and 3 Rb at 2.91 Å. At a charge of 0, with two unpaired electrons and 61% of the atoms' spin on one C, it has 3 Y at 2.49 Å and 3 Rb at 2.84 to 2.91 Å, where O had 3 Y at 2.31 Å and 3 Rb at 2.91 Å. At a charge of +4, it has 3 O at 1.44 Å and 3 Y at 2.44 Å, where O had 3 Y at 2.31 Å and 3 Rb at 2.91 Å (of which 3 Rb are now 4.52 to 4.55 Å away), and lies 1.9 Å off the site.", "Where a closed shell's last filled and first empty orbitals lay close in energy and were at least partly localised, our DFT code relaxed it in r²SCAN both without spin and as a triplet. For the charge of +2, where they lay 0.75 eV apart, the triplet was then relaxed in VASP too, and there it lies 0.34 eV lower than the closed shell, and so takes its place. No state with opposed spins and no net moment was sought.", "O₂ is taken as no richer than at 1000 K and 1 bar, and all else is at 0 K. With the Fermi level near enough to the valence-band top its energy is below zero, so it would form until it had pushed the Fermi level back.", "The size correction reaches 2.5 eV, so the energy at a charge of +4 is less sure. No charge more positive than +4 was calculated, though it may reach one, so a level may be missing, and the formation energy too high. Each charge's spin was chosen at a k-point that splits degenerate levels, and in PBEsol unless another came close there or a triplet was run as above, so a higher one may be the true one. Only the nearest neighbours are listed, so longer bonds may be left out. HSE06 often makes so wide a gap too narrow, by a few tenths of an eV or, in the widest, by over 2 eV, so levels may lie further from one edge or both than is given, and one just inside the true gap may be missed. The edges' error also passes into the formation energies of charged states, and of those with a shallow or localised carrier.", "Another form of this crystal is 2 meV per atom lower, so this one may be unstable to a distortion that this supercell can't hold.", "With two or more holes, this defect may have a lower structure than the search found, since the atoms around it can then bond or move in more ways than were tried. So the values that this is likeliest to change aren't given, and the others are for the structures that were found."]}, "run_times": {"this_property": ["Our DFT code, r²SCAN single point (4 atoms, 196 k-points): 5 s on 4 vCPUs (AMD EPYC).", "Our DFT code, HSE06 single point with band energies (4 atoms, 81 k-points, bands at 2 k-points): 13 s on 16 vCPUs (AMD EPYC).", "Our DFT code, r²SCAN single point with band energies (4 atoms, 432 k-points, bands at 4 k-points): 6 s on 4 vCPUs (AMD EPYC).", "Our DFT code, r²SCAN DFPT Γ-point phonons, permittivity and Born charges with their ground state (4 atoms, 196 k-points, further k-points of its own for the field's response): 11 s on 4 vCPUs (AMD EPYC 9R45).", "pydefect, finite-size charge corrections, 36 runs: 2 to 4 s each on 4 vCPUs, summing to 75 s.", "Our DFT code, r²SCAN relaxation of a supercell's atoms, to compare its spins, 2 runs (48 atoms, 1 k-point): 66 s (2 steps) and 1.8 min (spin-polarised, 3 steps) on 4 vCPUs (Intel Xeon).", "Our DFT code, r²SCAN single point, 9 runs (48 atoms, 1 k-point): from 29 s to 5.1 min (spin-polarised) on 4 vCPUs (Intel Xeon), summing to 13 min.", "Our DFT code, r²SCAN single point with band energies (4 atoms, 432 k-points, bands at 22 k-points): 14 s on 4 vCPUs (Intel Xeon).", "Its runs, timed or not, include those on the perfect crystal, and any on an element, but not those behind its hull of competing phases."]}}